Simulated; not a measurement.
{"material": "NiP3", "space_group": "Im-3 (204)", "method": "Plane-wave PAW DFT in our DFT code, on a perfect, fully ordered crystal, which may really be disordered, or stable only at another pressure or temperature. The main method, r²SCAN, relaxed it at 0 K within its space group, and searched its primitive cell for a lower electronic or magnetic state. Its Fermi surface is in r²SCAN, PBEsol, LAK (the meta-GGA of Lebeda, Aschebrock and Kümmel) and HSE06, all from that structure and any moments, with no further search. Spin–orbit coupling is left out unless it's named. The interpolated bands were cut into sheets at a row of energies, for a thermal mean at 295 K, and Chambers's formula was summed over the electrons' semiclassical orbits on them, without magnetic breakdown. Except in any section on phonons, the scattering isn't calculated. Every state is assumed to have either the same mean free path λ or the same relaxation time, whose size then cancels from the weak-field Hall coefficient. In r²SCAN, PBEsol, LAK and HSE06 the sheets are the program's coarser ones, since the run with the usual ones failed. The Hall tensors for assumed scattering in r²SCAN, PBEsol, LAK and HSE06, at 295 K, and any bands' parts of them, come instead from further runs, in which our own code summed the weak-field limit of Chambers's formula over the sheets' triangles, with no orbits. Those sheets were cut at the usual accuracy, though in LAK and HSE06 without the program's optional refinement.", "definitions": "The Hall tensor R is that of E = (R B) × J, and is negative for electrons. Its mean is a third of its trace. The Hall density is 1/|eR|, from that mean, and counts the carriers only for a single round pocket. ρλ is the resistivity times an equal path, and its mean is that of the mean conductivity. The Hall mobility is the size of the mean R over the mean resistivity, so in an anisotropic metal it mixes directions. It's left out where the anisotropy is extreme, or puts it above the mobility for every choice of axes. The ballistic conductance is per area of the named plane. x lies along a, y in the plane of a and b, and z at right angles to both.", "tests": "Our tests, as shares of a Hall tensor's largest component (or of 0.5e-10 m³/C, if that is more), for assumed scattering: in the main method, finer meshes and sheets moved about 4,000 metals' tensors at 0 K by a median 0.3%, about one in 100 by over 10%, and the worst by 56%. Our own sum over the triangles stands in for the orbits where the usual sheets failed, where ρλ differs over tenfold between directions, or where the tensors at 0 and 295 K lie very far apart. In PBEsol, VASP with BoltzTraP2 repeated 131 cells of up to 8 atoms within a median 2.5% for equal paths and 5% for equal times, though a tenth were over about 20% off, and the worst 73%. The finer settings moved the mean transverse magnetoresistance at 100 T nm by a median 0.3% of itself and up to 20%, where it's over 0.001%. HSE06's k-mesh is twice as coarse as the others', and neither it nor the phonons' meshes were tested.", "lab_check": "Our Hall coefficients missed their lab check, which was fixed beforehand for equal paths. In 15 nonmagnetic compounds at room temperature, two of them silicides and none an aluminide, the main method's differed from the measured ones by a median 59%, with one sign wrong, and 5 of 14 elements' signs were wrong too. For equal times the compounds' differed by 57%, with no sign wrong. With the phonons' own scattering they differed by 39%, with no sign wrong, in the 14 that gave a value. Most of the measurements are of films or were read off figures, and three doubtful ones were left out. Other studies of three of our worst misses, which we looked for only afterwards, differ from those used by up to tenfold and lie nearer to ours, so these figures may overstate our errors up to twofold.", "series": ["The Ni–P system: Hall coefficients", "Crystals in Im-3 with 12 P and 4 X in the primitive cell: Hall coefficients"], "doubts": ["Some of these results are doubtful; see the notes after them."], "with_the_phonons'_scattering": "Its phonons weren't calculated, so its stability is unchecked too.", "Hall_coefficient_at_295_K_for_assumed_scattering_1e-10_m3_C": {"r²SCAN": {"equal_mean_free_paths": 1.83, "equal_relaxation_times": 1.75}, "PBEsol": {"equal_mean_free_paths": 0.851, "equal_relaxation_times": 0.808}, "LAK": {"equal_mean_free_paths": 3.0, "equal_relaxation_times": 3.03}, "HSE06": {"equal_mean_free_paths": 4.16, "equal_relaxation_times": 3.86}}, "its_mean_for_equal_paths": {"sign": "All 4 methods with a value have it positive, though they share that assumption.", "range_across_methods_1e-10_m3_C": 3.31, "as_percent_of_their_mean_size": 130.0}, "from_that_mean": {"r²SCAN": {"sign": "as of holes", "Hall_density_1e22_per_cm3": 3.41, "Hall_density_per_atom": 0.506, "Hall_mobility_for_each_nm_of_path_cm2_V_s": 0.862}, "PBEsol": {"sign": "as of holes", "Hall_density_1e22_per_cm3": 7.33, "Hall_density_per_atom": 1.09, "Hall_mobility_for_each_nm_of_path_cm2_V_s": 0.416}, "LAK": {"sign": "as of holes", "Hall_density_1e22_per_cm3": 2.08, "Hall_density_per_atom": 0.308, "Hall_mobility_for_each_nm_of_path_cm2_V_s": 1.37}, "HSE06": {"sign": "as of holes", "Hall_density_1e22_per_cm3": 1.5, "Hall_density_per_atom": 0.222, "Hall_mobility_for_each_nm_of_path_cm2_V_s": 1.93}}, "by_band_in_r²SCAN_for_equal_paths": {"about": "The bands near the Fermi level, upwards in energy, but for those with next to no part. Two that a screw axis sticks together on a face of the zone count as one.", "bands": [{"percent_of_the_conductivity": 0.6, "part_of_the_mean_Hall_coefficient_1e-10_m3_C": 0.445}, {"percent_of_the_conductivity": 62.5, "part_of_the_mean_Hall_coefficient_1e-10_m3_C": 7.58}, {"percent_of_the_conductivity": 36.6, "part_of_the_mean_Hall_coefficient_1e-10_m3_C": -6.03}, {"percent_of_the_conductivity": 0.3, "part_of_the_mean_Hall_coefficient_1e-10_m3_C": -0.168}]}, "magnetoresistance": {"about": "The rise of the resistivity in a field, in % and to no finer than 0.001, for equal paths. It depends only on the field times the path. A mean is over fields and currents along x, y and z. These values have no lab check.", "transverse_mean": {"r²SCAN": {"100 T nm": 3.3, "1000 T nm": 75.0}, "PBEsol": {"100 T nm": 3.3, "1000 T nm": 76.0}, "LAK": {"100 T nm": 3.3, "1000 T nm": 75.0}, "HSE06": {"100 T nm": 3.4, "1000 T nm": 76.0}}, "longitudinal_mean": {"r²SCAN": {"100 T nm": 1.4, "1000 T nm": 25.0}, "PBEsol": {"100 T nm": 1.3, "1000 T nm": 25.0}, "LAK": {"100 T nm": 1.4, "1000 T nm": 25.0}, "HSE06": {"100 T nm": 1.3, "1000 T nm": 23.0}}}, "Fermi_surface": {"r²SCAN": {"rho_lambda_1e-16_ohm_m2": 21.2, "mean_speed_1e5_m_s": 3.12, "ballistic_conductance_1e15_S_m2": {"(001)": 0.337, "(110)": 0.358, "(111)": 0.362}}, "PBEsol": {"rho_lambda_1e-16_ohm_m2": 20.4, "mean_speed_1e5_m_s": 3.12, "ballistic_conductance_1e15_S_m2": {"(001)": 0.351, "(110)": 0.371, "(111)": 0.375}}, "LAK": {"rho_lambda_1e-16_ohm_m2": 21.9, "mean_speed_1e5_m_s": 3.04, "ballistic_conductance_1e15_S_m2": {"(001)": 0.326, "(110)": 0.347, "(111)": 0.351}}, "HSE06": {"rho_lambda_1e-16_ohm_m2": 21.6, "mean_speed_1e5_m_s": 3.8, "ballistic_conductance_1e15_S_m2": {"(001)": 0.327, "(110)": 0.351, "(111)": 0.357}}}, "at_0_K": {"Hall_coefficient_1e-10_m3_C": {"r²SCAN": {"equal_mean_free_paths": 2.44, "equal_relaxation_times": 1.95}}, "largest_change_of_a_component_with_finer_meshes_and_sheets_in_r²SCAN": {"equal_mean_free_paths": {"1e-10_m3_C": 0.01, "percent_of_the_largest_component": 0.4}, "equal_relaxation_times": {"1e-10_m3_C": 0.01, "percent_of_the_largest_component": 0.5}}}, "copper_calculated_likewise": {"Hall_coefficient_at_295_K_1e-10_m3_C": {"with_the_phonons'_scattering": {"r²SCAN": -0.399, "PBEsol": -0.389, "RPBE": -0.477}, "equal_mean_free_paths": {"r²SCAN": -0.357, "PBEsol": -0.358, "LAK": -0.35, "HSE06": -0.375}, "equal_relaxation_times": {"r²SCAN": -0.452, "PBEsol": -0.453, "LAK": -0.444, "HSE06": -0.472}}, "transverse_magnetoresistance_at_100_T_nm_percent": {"r²SCAN": 0.027, "PBEsol": 0.027, "LAK": 0.027, "HSE06": 0.028}}, "structure_in_r²SCAN": {"conventional_cell": {"lengths_A": [7.7971, 7.7971, 7.7971], "angles_deg": [90.0, 90.0, 90.0]}, "primitive_vectors_A": [[-3.8986, 3.8986, 3.8986], [3.8986, -3.8986, 3.8986], [3.8986, 3.8986, -3.8986]], "fractional_sites": [["Ni", 0.5, 0.5, 0.5], ["Ni", 0.0, 0.0, 0.5], ["Ni", 0.0, 0.5, 0.0], ["Ni", 0.5, 0.0, 0.0], ["P", 0.4983, 0.3558, 0.1425], ["P", 0.2133, 0.3558, 0.8575], ["P", 0.7867, 0.6442, 0.1425], ["P", 0.5017, 0.6442, 0.8575], ["P", 0.1425, 0.4983, 0.3558], ["P", 0.8575, 0.2133, 0.3558], ["P", 0.1425, 0.7867, 0.6442], ["P", 0.8575, 0.5017, 0.6442], ["P", 0.3558, 0.1425, 0.4983], ["P", 0.3558, 0.8575, 0.2133], ["P", 0.6442, 0.1425, 0.7867], ["P", 0.6442, 0.8575, 0.5017]]}, "notes_on_the_results": {"doubts": ["In HSE06 the program warned of a possible lower state, with a gap or unpaired spins, though true metals can get that warning too. None was searched for.", "In r²SCAN its bands' parts of the mean Hall coefficient for equal paths nearly cancel, so unequal scattering could change even its sign."]}, "run_times": ["r²SCAN relaxation of the crystal, with a search for lower electronic states, in our DFT code (16 atoms): 334 s on 32 vCPUs (Intel Xeon).", "r²SCAN Fermi sheets at 295 K, with their orbits in a magnetic field, in our DFT code, in which at least one calculation stopped for want of memory: 131 s on 16 vCPUs (AMD EPYC).", "r²SCAN Fermi sheets at 295 K, with their orbits in a magnetic field, in our DFT code (16 atoms): 63 s on 16 vCPUs (AMD EPYC).", "r²SCAN Fermi sheets at 0 K, with their orbits in a magnetic field, in our DFT code, 2 runs (16 atoms): 31 to 44 s each on 16 vCPUs (AMD EPYC, Intel Xeon).", "PBEsol Fermi sheets at 295 K, with their orbits in a magnetic field, in our DFT code, in which at least one calculation stopped for want of memory: 175 s on 16 vCPUs (Intel Xeon).", "PBEsol Fermi sheets at 295 K, with their orbits in a magnetic field, in our DFT code (16 atoms): 40 s on 16 vCPUs (AMD EPYC).", "LAK Fermi sheets at 295 K, with their orbits in a magnetic field, in our DFT code, in which at least one calculation stopped for want of memory: 269 s on 16 vCPUs (Intel Xeon).", "LAK Fermi sheets at 295 K, with their orbits in a magnetic field, in our DFT code (16 atoms): 57 s on 16 vCPUs (Intel Xeon).", "HSE06 Fermi sheets at 295 K, with their orbits in a magnetic field, in our DFT code, in which at least one calculation stopped for want of memory: 436 s on 16 vCPUs (Intel Xeon).", "HSE06 Fermi sheets at 295 K, with their orbits in a magnetic field, in our DFT code (16 atoms): 119 s on 16 vCPUs (AMD EPYC 9755).", "r²SCAN Fermi sheets at 295 K, for the sum over their triangles, in our DFT code (16 atoms): 214 s on 16 vCPUs (AMD EPYC).", "PBEsol Fermi sheets at 295 K, for the sum over their triangles, in our DFT code, 2 runs (16 atoms): 49 to 714 s each on 16 vCPUs (AMD EPYC, Intel Xeon).", "LAK Fermi sheets at 295 K, for the sum over their triangles, in our DFT code (16 atoms): 89 s on 16 vCPUs (Intel Xeon).", "HSE06 Fermi sheets at 295 K, for the sum over their triangles, in our DFT code (16 atoms): 221 s on 16 vCPUs (Intel Xeon)."]}